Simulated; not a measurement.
{"formula": "MgAg2Ga3", "space_group": "Pmc2_1", "property": "optical response and colour of a metal", "method": {"name": "r²SCAN", "program": "dft", "known_error": "In our tests on 21 metals, its reflectance near 633 nm missed the measured one by 4 percentage points in the median, but by 19 to 28 in copper, TiN and AuAl₂, and in an earlier test by 38 in VN."}, "notes": ["The spectrum is that of independent particles, without local fields or spin–orbit coupling. The free electrons' damping isn't calculated, but taken as 0.1 eV. The transitions between bands are smeared by 0.1 eV, and their lifetimes, which would smooth peaks and dips, are left out.", "A reflectance is a flat surface's at normal incidence, and the colour is that of its mirror reflection in daylight. They and ε are means over polarisations. The film is free-standing and has that mean ε, and the sunlight is AM1.5G. The sphere is far smaller than the wavelength, and a value for a range is a mean over photon energy.", "r²SCAN puts the filled d bands of Ag too high, so any transitions from them begin too low, in a true metal by some tenths of an eV.", "The lowest plasmon is taken as the first energy at which ε₁ rises through zero with an ε₂ under 2, or under 5 if that zero is sharp. The strongest peak of energy loss can lie far higher. Over 8 eV ε₁ often grazes zero, so the plasmon can be many eV wide, and another zero could have counted. Its energy hasn't been tested against measurement."], "values": {"unscreened_plasma_energy_of_free_electrons_eV": 5.97, "least_unscreened_plasma_energy_over_polarisations_eV": 5.71, "polarisation_of_plasmon_and_onset": "along a", "lowest_plasmon_eV": 12.83, "interband_onset_eV": null, "reflectance_percent": {"450 nm": 79, "550 nm": 76, "633 nm": 77, "650 nm": 78}, "permittivity_at_633_nm": {"ε1": -25, "ε2": 27}, "interband_ε2": {"0.5 eV": 146, "0.75 eV": 87, "1 eV": 61, "1.25 eV": 61, "1.5 eV": 45, "2 eV": 25, "3 eV": 10, "5 eV": 2.6}, "plasmonic_quality_−ε1/ε2_at_633_nm": 0.93, "colour_CIELAB": {"L*": 90, "a*": 1, "b*": -1, "C*": 2}, "sunlight_absorbed_by_an_opaque_piece_percent": 21, "daylight_through_a_10_nm_film_percent": 14, "width_of_hyperbolic_range_eV": 0.0, "absorption_of_a_small_sphere_in_water_um2_per_um3": {"400 to 700 nm": 7.8, "700 to 1350 nm": 2.1}, "mean_interband_ε2_from_800_to_2500_nm": 73}, "structure": {"cell": {"a": 4.433, "b": 9.329, "c": 5.139}, "sites": [["Mg", "2a", 0, 0.0961, 0], ["Ag", "2a", 0, 0.2329, 0.4947], ["Ag", "2b", 0.5, 0.4148, 0.6669], ["Ga", "2a", 0, 0.4274, 0.9915], ["Ga", "2b", 0.5, 0.0891, 0.6441], ["Ga", "2b", 0.5, 0.2715, 0.1738]], "relaxed_in": "r²SCAN", "starting_structure": "a calculated one from the Alexandria database"}, "ground_state": {"method": "r²SCAN", "program": "dft", "energy_above_hull_meV_per_atom": 94, "magnetic_order": "none"}, "notes_on_the_results": {"notes": ["The free electrons' plasma energy is 5.97 eV (6.4 along a, 5.7 along b and 5.8 along c). The plasmon is given for light polarised along a, where the crystal conducts best. With the transitions between bands, the lowest plasmon lies at 12.83 eV, where that polarisation's ε₁ rises through zero and ε₂, with the free electrons' part, is 0.68.", "For light polarised along a, the ε₂ of the transitions between bands is already over 1 at 0.3 eV, the lowest energy that is looked at, so no onset is given. A clear window, in which it stays under 1 just above the plasmon, is looked for only where the plasmon lies under 5 eV.", "At 633 nm, depending on the polarisation, it reflects 75% along a, 77% along b and 80% along c, a contrast of 5 points.", "The absorption of a small sphere of it in water has no strong, clear peak between 0.5 and 5 eV, but rises to 157 μm² per μm³ by 5 eV. The sphere's plasmon needs ε₁ near −3.5 and a small ε₂."]}, "run_times": {"this_property": ["r²SCAN single point with independent-particle optics (12 atoms, 280 k-points, 140-point k-mesh for the optics, 152 bands, k·p interpolation between the k-points): 1.8 min on 4 vCPUs (AMD EPYC)."]}}